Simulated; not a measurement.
{"formula": "SrPt3", "space_group": "R-3m", "property": "optical response and colour of a metal", "method": {"name": "r²SCAN", "program": "dft", "known_error": "In our tests on 21 metals, its reflectance near 633 nm missed the measured one by 4 percentage points in the median, but by 19 to 28 in copper, TiN and AuAl₂, and in an earlier test by 38 in VN."}, "notes": ["The spectrum is that of independent particles, without local fields or spin–orbit coupling. The free electrons' damping isn't calculated, but taken as 0.1 eV. The transitions between bands are smeared by 0.1 eV, and their lifetimes, which would smooth peaks and dips, are left out.", "A reflectance is a flat surface's at normal incidence, and the colour is that of its mirror reflection in daylight. They and ε are means over polarisations. The film is free-standing and has that mean ε, and the sunlight is AM1.5G. The sphere is far smaller than the wavelength, and a value for a range is a mean over photon energy.", "The lowest plasmon is taken as the first energy at which ε₁ rises through zero with an ε₂ under 2, or under 5 if that zero is sharp."], "values": {"unscreened_plasma_energy_of_free_electrons_eV": 3.33, "least_unscreened_plasma_energy_over_polarisations_eV": 2.32, "polarisation_of_plasmon_and_onset": "across c", "lowest_plasmon_eV": null, "interband_onset_eV": null, "reflectance_percent": {"450 nm": 55, "550 nm": 61, "633 nm": 63, "650 nm": 63}, "permittivity_at_633_nm": {"ε1": -8.5, "ε2": 23}, "interband_ε2": {"0.5 eV": 65, "0.75 eV": 45, "1 eV": 44, "1.25 eV": 37, "1.5 eV": 36, "2 eV": 22, "3 eV": 10, "5 eV": 5.3}, "plasmonic_quality_−ε1/ε2_at_633_nm": 0.37, "colour_CIELAB": {"L*": 83, "a*": -1, "b*": 5, "C*": 5}, "sunlight_absorbed_by_an_opaque_piece_percent": 37, "daylight_through_a_10_nm_film_percent": 22, "width_of_hyperbolic_range_eV": 0.0, "absorption_of_a_small_sphere_in_water_um2_per_um3": {"400 to 700 nm": 18, "700 to 1350 nm": 4.0}, "mean_interband_ε2_from_800_to_2500_nm": 44}, "structure": {"cell": {"a": 5.483, "c": 26.647}, "sites": [["Sr", "3a", 0, 0, 0], ["Sr", "6c", 0, 0, 0.1409], ["Pt", "3b", 0, 0, 0.5], ["Pt", "6c", 0, 0, 0.3319], ["Pt", "18h", 0.1659, 0.8341, 0.2506]], "relaxed_in": "r²SCAN", "starting_structure": "a calculated one from the Open Quantum Materials Database"}, "ground_state": {"method": "r²SCAN", "program": "dft", "energy_above_hull_meV_per_atom": 0, "magnetic_order": "none"}, "notes_on_the_results": {"notes": ["The free electrons' plasma energy is 3.33 eV (3.7 across c and 2.3 along c). The plasmon is given for light polarised across c, where the crystal conducts best. That polarisation's ε₁ first rises through zero at 0.88 eV, but with an ε₂ of 44 that is too damped to count as a plasmon. That polarisation has no plasmon up to 24 eV.", "For light polarised across c, the ε₂ of the transitions between bands is already over 1 at 0.3 eV, the lowest energy that is looked at, so no onset is given.", "At 633 nm, by axis, ε is −5.6 + 19i across c and −14 + 31i along c. Depending on the polarisation, it reflects 59% across c and 70% along c, a contrast of 10 points by the unrounded values.", "The absorption of a small sphere of it in water has no strong, clear peak between 0.5 and 5 eV, but rises to 84 μm² per μm³ by 5 eV. The sphere's plasmon needs ε₁ near −3.5 and a small ε₂.", "From 0.3 eV, the lowest energy that is looked at, to 0.87 eV, ε₁ is negative for one polarisation and positive for another, and that is the widest of several such stretches. But to count as hyperbolic it has to be larger in size than ε₂ in both, and no such range is 0.05 eV wide. Within that stretch it comes nearest at 0.44 eV, where ε is −60 + 78i across c and 36 + 83i along c."]}, "run_times": {"this_property": ["r²SCAN single point with independent-particle optics (12 atoms, 256 k-points, 225 bands, k·p interpolation between the k-points): 2.6 min on 4 vCPUs (AMD EPYC)."]}}